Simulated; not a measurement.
{"series": "on α-cristobalite SiO₂(101) with 4.9 single silanols per nm²: first MEt₃ binds at O–H and loses Et as C₂H₆; and in this step the radical O takes a hydrogen from the grafted group's Et", "what_changes": "the central atom M", "about": "These values are gathered from the members' own records, and the series may have further members that aren't given here. A pair of members is compared in the methods that have both. The methods disagree on it if two put it in opposite orders, each by more than any stated margin, and it's otherwise too close to tell if one is within that margin. Signs are counted likewise. A percentage is null where the mean size is within the margin. Agreement between methods doesn't show that they're right.", "quantities": [{"quantity": "the reaction energy, in eV", "methods_and_checks": ["Plane-wave PAW DFT on slabs in VASP 6.6.1, with no zero-point terms. A learned potential proposed the structures, r²SCAN+rVV10 converged them, and any other method is a single point on those. This sort of step hasn't been checked against measurements. Where 17 of our saddles' energies from the gas were set against experiments, mostly for small molecules on silicon and metals, r²SCAN+rVV10 was off by 0.38 eV on average (70% of their mean size), and too low in 16. On the same structures the error was 0.30 eV (55%) in rev-vdW-DF2, 0.28 eV (51%) in RPBE. These checks, and any counts of repeated searches, are from calculations in our DFT code, another code. On our DFT code's structures for 81 cases, VASP's barriers and energies differed from that code's by a mean 0.016 eV in r²SCAN+rVV10 (1.4% of their mean size), by 0.009 eV or less in HSE06-D3(BJ) and RPBE (under 1%), and by 0.031 eV in rev-vdW-DF2 (3%). In the 38 quickest of 64 cases that were repeated whole, r²SCAN+rVV10's values differed by a median 0.013 eV (1%). But three of those searches ended with another path or site, and had values up to fourfold, or 1.5 eV, apart. RPBE has no dispersion term, so can put a state that dispersion binds, as it does a large adsorbed molecule, far too high. The methods' agreement is therefore also counted without it."], "members": [{"member": "Al", "note": "Its own record lists a doubt. Its radical was aimed by rule, with no wider search.", "r²SCAN+rVV10": -0.44, "HSE06-D3(BJ)": -0.25, "rev-vdW-DF2": -0.43, "RPBE": -0.36}, {"member": "Ga", "r²SCAN+rVV10": -0.44, "HSE06-D3(BJ)": -0.26, "rev-vdW-DF2": -0.43, "RPBE": -0.54}], "agreement": {"margin": 0.03, "all methods but RPBE": {"on_each_member's_sign": {"agree": 2, "disagree": 0}, "on_each_pair's_order": {"agree": 0, "disagree": 0, "too_close_to_tell": 1}}, "all methods": {"on_each_member's_sign": {"agree": 2, "disagree": 0}, "on_each_pair's_order": {"agree": 0, "disagree": 0, "too_close_to_tell": 1}}, "HSE06-D3(BJ) against r²SCAN+rVV10": {"on_each_member's_sign": {"agree": 2, "disagree": 0}, "on_each_pair's_order": {"agree": 0, "disagree": 0, "too_close_to_tell": 1}, "mean_difference": 0.185, "mean_absolute_difference_as_percent_of_the_mean_size": 42.0, "mean_absolute_difference_in_changes_between_members_as_percent_of_their_mean_size": null}, "rev-vdW-DF2 against r²SCAN+rVV10": {"on_each_member's_sign": {"agree": 2, "disagree": 0}, "on_each_pair's_order": {"agree": 0, "disagree": 0, "too_close_to_tell": 1}, "mean_difference": 0.01, "mean_absolute_difference_as_percent_of_the_mean_size": 2.3, "mean_absolute_difference_in_changes_between_members_as_percent_of_their_mean_size": null}, "RPBE against r²SCAN+rVV10": {"on_each_member's_sign": {"agree": 2, "disagree": 0}, "on_each_pair's_order": {"agree": 0, "disagree": 0, "too_close_to_tell": 1}, "mean_difference": -0.01, "mean_absolute_difference_as_percent_of_the_mean_size": 20.5, "mean_absolute_difference_in_changes_between_members_as_percent_of_their_mean_size": null}}}]}